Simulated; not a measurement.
{"formula": "SrAu3Ga5", "space_group": "Cmcm", "property": "Mössbauer parameters", "of": {"nucleus": "197Au"}, "method": {"name": "r²SCAN", "program": "dft", "known_error": "Those of linear gold(I) were 11 to 38% too small, and those of square-planar gold(III) up to 1.9 mm/s off, most of all where the measured one is near zero."}, "notes": ["Spin–orbit coupling is left out, which can move the gradients at and beside Au. In our tests it moved some heavy elements' by next to nothing, and Bi's in Bi₂Se₃ by over half.", "The line was fitted to shifts from −1.47 to +2.45 mm/s, so one outside that range may be further off."], "structure": {"cell": {"a": 4.185, "b": 13.073, "c": 13.372}, "sites": [["Sr", "4c", 0, 0.162, 0.25], ["Au", "4c", 0, 0.8784, 0.25], ["Au", "8f", 0, 0.3805, 0.5524], ["Ga", "4a", 0, 0, 0], ["Ga", "8f", 0, 0.19, 0.5687], ["Ga", "8f", 0, 0.4493, 0.1513]], "relaxed_in": "r²SCAN", "starting_structure": "a calculated one from the Alexandria database"}, "values": {"sites": {"Au1": {"isomer_shift_mm_per_s": null, "quadrupole_splitting_mm_per_s": 1.92, "Vzz_1e21_V_per_m2": 18.0, "asymmetry": 0.24, "Vzz_axis": "along b"}, "Au2": {"isomer_shift_mm_per_s": null, "quadrupole_splitting_mm_per_s": -1.25, "Vzz_1e21_V_per_m2": -11.8, "asymmetry": 0.13, "Vzz_axis": "towards a neighbouring Ga"}}}, "ground_state": {"method": "r²SCAN", "program": "dft", "energy_above_hull_meV_per_atom": 66, "magnetic_order": "none"}, "notes_on_the_results": {"notes": ["The parameters are for atoms at rest. Velocities are for the γ ray of 77.3 keV. The splitting has the sign of eQVzz, for the ground level's tabulated quadrupole moment Q of +547 mb (Stone, IAEA, INDC(NDS)-0833, 2021). A site's number counts its element's sites in the structure's order.", "At Au1 the isomer shift comes out as +4.02 mm/s.", "At Au2 the isomer shift comes out as +4.11 mm/s.", "By Löwdin's projections in the DFT code, Au1's d orbitals hold 9.57 electrons, and dxy + dx²−y² − (dxz + dyz)/2 − dz² is −0.09, with z along the axis of Vzz; Au2's d orbitals hold 9.56 electrons, and dxy + dx²−y² − (dxz + dyz)/2 − dz² is +0.05, with z along the axis of Vzz. These counts move charge from anions to cations, so they compare only between sites with like neighbours, and to about 0.03 electron. A positive imbalance makes Vzz more positive, but uneven p orbitals, which aren't counted, often outweigh it.", "The isomer shift is against a source in Pt, from the density at the nucleus by a straight line that is fitted to the measured shifts of 12 sites. It misses those by nearly a fifth of their range, so the shift isn't given as a value."]}, "run_times": {"this_property": ["r²SCAN single point with electric field gradients (18 atoms, 576 k-points): 1.9 min on 4 vCPUs (Intel Xeon).", "r²SCAN single point with electric field gradients on a coarser k-mesh as a check (18 atoms, 288 k-points): 2.7 min on 4 vCPUs (Intel Xeon).", "r²SCAN single point (18 atoms, 288 k-points): 40 s on 16 vCPUs (Intel Xeon).", "Together these used 29 vCPU-minutes."]}}